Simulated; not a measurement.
{"formula": "NbIrPd", "space_group": "Cmcm", "property": "Bader charges", "method": {"name": "r²SCAN, with Bader's analysis of the density", "program": "our DFT code", "known_error": "In our tests on over 100 crystals, our DFT code's and VASP's mean charges of an element differed by 0.01 e in the median, and by about 0.3 e at most, in perchlorates, where our DFT code's match a calculation with all the electrons."}, "notes": ["A Bader charge is not an oxidation state: in a salt it's usually smaller, and in an alloy it also counts how the atoms share the space.", "Our own script averages the atoms' charges, and gives any maximum of the density on a bond between two like atoms of a non-metal or metalloid to those atoms.", "Electrons between the atoms, as in an electride, count as an atom's unless the density has a maximum there.", "The values leave out spin–orbit coupling."], "caution": "The crystal's structure or ground state is in some doubt; see the notes after the results.", "structure": {"cell": {"a": 3.547, "b": 12.941, "c": 4.079}, "sites": [["Nb", "4c", 0, 0.095, 0.25], ["Ir", "4c", 0, 0.428, 0.25], ["Pd", "4c", 0, 0.7562, 0.25]], "relaxed_in": "r²SCAN", "starting_structure": "a calculated one from the Alexandria database"}, "values": {"mean_charges_e": {"Nb": 1.53, "Ir": -1.08, "Pd": -0.45}, "mean_basin_volumes_Å3": {"Nb": 12.1, "Ir": 18.9, "Pd": 15.8}}, "ground_state": {"method": "r²SCAN", "program": "our DFT code", "energy_above_hull_meV_per_atom": 72, "magnetic_order": "none"}, "notes_on_the_results": {"notes": ["The remaining notes are on the crystal's structure and ground state.", "Started from a learned potential's guess instead, DFT relaxes the crystal into another form, with space group Cmcm and 15.51 Å³ per atom, which is 41 meV per atom lower, and which the energy above the hull doesn't count."]}, "run_times": {"this_property": ["Our DFT code, r²SCAN single point with Bader charges (6 atoms, 900 k-points): 51 s on 4 vCPUs (Intel Xeon)."]}}